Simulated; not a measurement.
{"formula": "CaNiP2", "space_group": "I-4m2", "property": "plasma frequency and Fermi velocity", "method": {"name": "r²SCAN", "program": "The DFT code and BoltzTraP2 26.3.1", "known_error": "In our tests on 28 metals, its plasma frequencies missed the measured ones by 13% in the median and were mostly too high, most of all in the magnets Fe and FeSn, at 1.7 and 2.6 times the measured."}, "notes": ["BoltzTraP2 interpolated the bands from 278 irreducible k-points. The sums over the Fermi surface are at 300 K, without spin–orbit coupling. The plasma frequency is Drude's, unscreened. All electrons are taken to have one mean free path λ, which isn't calculated. Correlations that make electrons heavier are left out."], "structure": {"cell": {"a": 3.872, "c": 9.058}, "sites": [["Ca", "2a", 0, 0, 0], ["Ni", "2c", 0, 0.5, 0.25], ["P", "4e", 0, 0, 0.3766]], "relaxed_in": "r²SCAN", "starting_structure": "a calculated one from the Alexandria database"}, "values": {"plasma_frequency_eV": 5.03, "rms_fermi_velocity_1e5_m_per_s": 5.62, "resistivity_times_mean_free_path_1e-16_ohm_m2": 11.2, "lowest_plasma_frequency_eV": 4.52, "highest_plasma_frequency_eV": 5.93, "resistivity_times_mean_free_path_along_best_axis_1e-16_ohm_m2": 8.5, "resistivity_times_mean_free_path_along_worst_axis_1e-16_ohm_m2": 13.3}, "ground_state": {"method": "r²SCAN", "program": "dft", "energy_above_hull_meV_per_atom": 94, "magnetic_order": "none"}, "notes_on_the_results": {"notes": ["The plasma frequency is 4.52 eV in the ab plane and 5.93 along c, with a root mean square of 5.03. On their own k-mesh, these sums have 0.52 states per eV and atom at the Fermi level.", "The resistivity times λ is 13.3 × 10⁻¹⁶ Ω m² in the ab plane and 8.50 along c, with a harmonic mean of 11.2."]}, "run_times": {"this_property": ["r²SCAN single point with band energies, 3 runs (4 atoms, 600 k-points): from 16 s (bands at 108 k-points) to 28 s (bands at 320 k-points) on 4 vCPUs (Intel Xeon), summing to 69 s.", "BoltzTraP2, band interpolation and Boltzmann transport, 2 runs (4 atoms, 3 bands): 5 s (278 irreducible k-points) and 6 s (108 irreducible k-points) on 4 vCPUs (AMD EPYC).", "Together these used 5.3 vCPU-minutes."]}}